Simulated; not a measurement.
{"formula": "Ti2CrGe6", "space_group": "C222", "property": "altermagnetism and spin splitting", "method": {"name": "r²SCAN", "program": "dft", "known_error": "Its classing of a given order agreed with a second analysis for all 137 antiferromagnets in our tests, so it is as sure as the calculated order and structure."}, "notes": ["The remaining notes are on the crystal's structure and ground state.", "r²SCAN puts the magnetic metals Cr, Fe and Co too low in energy beside many of their compounds, so one that has been made can seem unstable, most of all where that element is among its competing phases.", "r²SCAN can give a metal moments that are too large, or that the real one lacks, and can choose the wrong order."], "structure": {"cell": {"a": 4.876, "b": 8.531, "c": 6.717}, "sites": [["Ti", "4k", 0.25, 0.25, 0.6657], ["Cr", "2a", 0, 0, 0], ["Ge", "4g", 0, 0.3293, 0], ["Ge", "8l", 0.2475, 0.418, 0.3307]], "relaxed_in": "r²SCAN", "starting_structure": "a calculated one from the Alexandria database"}, "values": {"is_altermagnet": false, "largest_spin_moment_within_a_sphere_μB": 2.66}, "ground_state": {"method": "r²SCAN", "program": "dft", "energy_above_hull_meV_per_atom": 106, "magnetic_order": "antiferromagnetic"}, "notes_on_the_results": {"notes": ["In the calculated order, spins are parallel out to 4.91 Å, and opposed in all of the Cr–Cr pairs at 6.72 Å and in all at 8.30 Å. The real crystal's pattern can be another.", "It isn't an altermagnet, since a translation takes one spin's atoms to the other's, which makes the two spins' bands the same at every k-point. None of the orders that were searched is one."]}}